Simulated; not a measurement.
{"formula": "ZrTa2Se6", "space_group": "C2/m", "property": "electric field gradients and quadrupole couplings", "method": {"name": "r²SCAN+rVV10", "program": "dft", "known_error": "In our tests on 74 crystals, 83 quadrupole couplings of various elements lay typically 10% from the measured ones, and within 25% four times in five, though small ones can be far off."}, "notes": ["The gradients are for atoms at rest. Vzz is the tensor's principal value of largest size. A coupling is the size of eQVzz/h, for the isotope's tabulated quadrupole moment Q (Stone, IAEA, INDC(NDS)-0833, 2021). A site's number counts its element's sites in the structure's order.", "Spin–orbit coupling is left out, which can move the gradients at and beside Ta. In our tests it moved some heavy elements' by next to nothing, and Bi's in Bi₂Se₃ by over half."], "caution": "Some of these results are doubtful; see the notes after them.", "structure": {"cell": {"a": 13.99, "b": 3.573, "c": 8.804, "beta": 108.79}, "sites": [["Zr", "2a", 0, 0, 0], ["Ta", "4i", 0.33, 0, 0.6612], ["Se", "4i", 0.0305, 0, 0.3168], ["Se", "4i", 0.3088, 0, 0.3584], ["Se", "4i", 0.3534, 0, 0.9674]], "relaxed_in": "r²SCAN+rVV10", "starting_structure": "a calculated one, made by putting other elements into a structure from the Materials Project or the Crystallography Open Database and relaxing it with the learned potential PET-OMat"}, "values": {"sites": {"Zr": {"Vzz_1e21_V_per_m2": -4.72, "asymmetry": 0.54, "isotope": "91Zr", "quadrupole_coupling_size_MHz": 20.1, "highest_NQR_line_MHz": 5.73}, "Ta": {"Vzz_1e21_V_per_m2": -16.1, "asymmetry": 0.28, "Vzz_axis": "at 48° to its shortest bond (to Se)", "isotope": "181Ta", "quadrupole_coupling_size_MHz": 1231, "highest_NQR_line_MHz": 262}, "Se1": {"Vzz_1e21_V_per_m2": -3.99, "asymmetry": 0.53}, "Se2": {"Vzz_1e21_V_per_m2": -2.14, "asymmetry": 0.85}, "Se3": {"Vzz_1e21_V_per_m2": 4.35, "asymmetry": 0.19}}}, "ground_state": {"method": "r²SCAN+rVV10", "program": "dft", "energy_above_hull_meV_per_atom": 41, "magnetic_order": "none"}, "notes_on_the_results": {"notes": ["By Löwdin's projections, Ta's d orbitals hold 3.80 electrons, and dxy + dx²−y² − (dxz + dyz)/2 − dz² is −0.10, with z along the axis of Vzz. These counts move charge from anions to cations, so they compare only between sites with like neighbours, and to about 0.03 electron. A positive imbalance makes Vzz more positive, but uneven p orbitals, which aren't counted, often outweigh it.", "At Zr, Se1, Se2 and Se3, a coarser mesh of k-points may change the gradient by up to a quarter, or by 0.04 × 10²¹ V/m² where it is small.", "Where the asymmetry is near 1, Vzz's sign and axis say little."]}, "run_times": {"this_property": ["r²SCAN+rVV10 single point with electric field gradients, 2 runs (9 atoms): 20 s (972 k-points) and 42 s (2,112 k-points) on 16 vCPUs (AMD EPYC).", "r²SCAN+rVV10 single point (9 atoms, 480 k-points): 23 s on 16 vCPUs (AMD EPYC).", "Together these used 23 vCPU-minutes."]}}